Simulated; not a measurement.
{"formula": "Co4GaAl3", "space_group": "Pmmm", "property": "electric field gradients and quadrupole couplings", "method": {"name": "r²SCAN", "program": "dft", "known_error": "In our tests on 74 crystals, none a known magnet or with a U, 83 quadrupole couplings lay typically 10% from the measured ones, but small ones can be far off, and in four salts with nearly degenerate d orbitals Fe's Mössbauer splittings were mostly 1.6 to 3 times too large."}, "notes": ["The gradients are for atoms at rest. Vzz is the tensor's principal value of largest size. A coupling is the size of eQVzz/h, for the isotope's tabulated quadrupole moment Q (Stone, IAEA, INDC(NDS)-0833, 2021). A site's number counts its element's sites in the structure's order.", "The gradients are those of the magnetic state, whose order, uneven filling of the orbitals or slight distortion can give a site a gradient or an asymmetry that the structure's symmetry forbids. Where it makes a site's atoms differ, the largest is given. An NQR line leaves out the hyperfine field of that order, which would split it.", "The remaining notes are on the crystal's structure and ground state.", "r²SCAN can give a metal moments that are too large, or that the real one lacks, and can choose the wrong order."], "caution": "Some of these results are doubtful; see the notes after them.", "values": {"sites": {"Co1": {"Vzz_1e21_V_per_m2": 1.59, "asymmetry": 0.42, "isotope": "59Co", "quadrupole_coupling_size_MHz": 16.1, "highest_NQR_line_MHz": 3.39}, "Co2": {"Vzz_1e21_V_per_m2": 1.3, "asymmetry": 0.2, "isotope": "59Co", "quadrupole_coupling_size_MHz": 13.2, "highest_NQR_line_MHz": 2.83}, "Co3": {"Vzz_1e21_V_per_m2": 1.44, "asymmetry": 0.14, "isotope": "59Co", "quadrupole_coupling_size_MHz": 14.6, "highest_NQR_line_MHz": 3.12}, "Ga": {"Vzz_1e21_V_per_m2": 0.57, "asymmetry": 0.25, "isotope": "69Ga", "quadrupole_coupling_size_MHz": 2.36, "highest_NQR_line_MHz": 1.19}, "Al1": {"Vzz_1e21_V_per_m2": -0.09, "asymmetry": 0.41, "Vzz_axis": "along a", "isotope": "27Al", "quadrupole_coupling_size_MHz": 0.307, "highest_NQR_line_MHz": 0.089}, "Al2": {"Vzz_1e21_V_per_m2": -0.39, "asymmetry": 0.05, "Vzz_axis": "along a", "isotope": "27Al", "quadrupole_coupling_size_MHz": 1.39, "highest_NQR_line_MHz": 0.416}}}, "structure": {"cell": {"a": 2.899, "b": 3.974, "c": 7.951}, "sites": [["Co", "1a", 0, 0, 0], ["Co", "1c", 0, 0, 0.5], ["Co", "2r", 0, 0.5, 0.25], ["Ga", "1f", 0.5, 0.5, 0], ["Al", "1h", 0.5, 0.5, 0.5], ["Al", "2s", 0.5, 0, 0.2519]], "relaxed_in": "r²SCAN", "starting_structure": "a calculated one from the Alexandria database"}, "ground_state": {"method": "r²SCAN", "program": "dft", "energy_above_hull_meV_per_atom": 0, "magnetic_order": "ferrimagnetic", "kind_of_order_is_decided_in_this_method": false}, "notes_on_the_results": {"notes": ["By Löwdin's projections, Al1's p orbital along the axis of Vzz holds 0.82 electrons, and the two across it 0.80 each on average; Al2's p orbital along the axis of Vzz holds 0.82 electrons, and the two across it 0.78 each on average. These counts move charge from anions to cations, so they compare only between sites with like neighbours, and to about 0.03 electron. In our tests an imbalance of under 0.2 electron followed the gradient poorly.", "At Co1, Co2, Co3 and Ga, a coarser mesh of k-points may change the gradient by up to a quarter, or by 0.04 × 10²¹ V/m² where it is small."]}, "run_times": {"this_property": ["r²SCAN single point with electric field gradients, 2 runs (8 atoms, spin-polarised): 50 s (2,016 k-points) and 89 s (4,200 k-points) on 16 vCPUs (AMD EPYC).", "r²SCAN single point (8 atoms, 936 k-points, spin-polarised): 28 s on 16 vCPUs (AMD EPYC).", "Together these used 45 vCPU-minutes."]}}